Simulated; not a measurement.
{"formula": "CdIn2S4", "space_group": "Fd-3m", "property": "an insulator's quasiparticle gap, as photoemission measures it", "method": {"name": "G₀W₀, starting from the crystal as relaxed in r²SCAN", "program": "dft", "settings": {"start": "PBE"}, "as_run": ["G₀W₀ from PBE, by the DFT code, on the structure that r²SCAN relaxed in the DFT code, with the screening's full dependence on frequency and without spin–orbit coupling or phonons."], "by_quantity": ["band gap, least direct gap: G₀W₀ from PBE"], "in_general": "One step of many-body perturbation theory corrects a starting functional's band edges for screened exchange and correlation. Excitons, phonons and spin–orbit coupling, which usually lower absorption edges, are left out. Started from r²SCAN it averaged 0.1 eV above 24 simple solids' measured gaps, and started from HSE06 0.3, scattering by 0.2. From r²SCAN, shallow filled d levels left gaps too narrow, by 1.4 eV in CuCl and 0.5 in ZnO, probably partly because our basis is incomplete. The DFT code calculates the quasiparticle levels. Our own scripts extrapolate them in plane waves and k-points, interpolate the corrections onto the crystal's denser bands, and for heavy atoms may estimate spin–orbit coupling from its effect in r²SCAN.", "caveats": ["One step of GW depends on its start. From PBE it usually leaves gaps too narrow, most with shallow filled d levels, or where it more than doubles PBE's gap.", "It is calculated as a normal spinel, with all the Cd on the tetrahedral sites. Real samples can be partly inverted."]}, "notes": ["G₀W₀ from PBE, by the DFT code, on the structure that r²SCAN relaxed in the DFT code, with the screening's full dependence on frequency and without spin–orbit coupling or phonons."], "structure": {"origin_choice": 2, "cell": {"a": 10.919}, "sites": [["Cd", "8a", 0.125, 0.125, 0.125], ["In", "16d", 0.5, 0.5, 0.5], ["S", "32e", 0.2595, 0.2595, 0.2595]], "relaxed_in": "r²SCAN", "starting_structure": "a measured one from the Crystallography Open Database"}, "values": {"band_gap_by_G₀W₀_from_PBE_in_eV": 2.06, "least_direct_gap_by_G₀W₀_from_PBE_in_eV": 2.2, "excess_of_the_least_direct_gap_over_the_band_gap_by_G₀W₀_from_PBE_in_eV": 0.13}, "notes_on_the_results": {"notes": ["Band gap by G₀W₀: 2.06 eV, indirect, from a point near k = (0.6, 0.6, 0) to Γ. The least direct gap is 2.20 eV, at Γ. Here k is in the reciprocal axes of the conventional cell.", "In PBE, G₀W₀'s two edge states lie 1.19 eV apart. With bare exact exchange in place of PBE's exchange and correlation they would lie 7.7 eV apart, so screening takes back 5.7 eV. The quasiparticles' weights Z are 0.74 at the top and 0.79 at the bottom.", "Convergence: 27 k-points, with the screening and the empty bands cut off at 100 eV, give an unconverged 1.98 eV. Extrapolating the mesh, from 16 and 27 points, changes that by +0.05 eV. Extrapolating the basis, by runs with harder PAW files and cutoffs of up to 260 eV on a coarser mesh, and by a remainder that is fitted to higher cutoffs in small cells, changes it by +0.03 eV. The numerical error is about ±0.07 eV, mostly from the basis.", "Spin–orbit coupling changes r²SCAN's gap by under 0.02 eV."], "on_the_method": {"caveats": ["The numerical error is about ±0.07 eV, mostly from the basis."], "uncertainty_of_the_calculation": {"band gap": "0.07 eV"}}}, "run_times": {"this_calculation": ["G₀W₀@PBE quasiparticle energies with their ground state, 6 runs (14 atoms): from 22 s (1 k-point, 809 bands, 100 eV screening cutoff) to 4.8 min (3×3×3 k-mesh, 809 bands, 100 eV screening cutoff) on 4 vCPUs (AMD EPYC), summing to 12 min.", "G₀W₀@PBE quasiparticle energies with their ground state (14 atoms, 1 k-point, 3,184 bands, 260 eV screening cutoff): 2.0 min on 16 vCPUs (AMD EPYC).", "r²SCAN single point with band energies, 2 runs (14 atoms, 3×3×3 k-mesh): 5 s (bands at 4 k-points) and 6 s (bands at 2 k-points) on 4 vCPUs (AMD EPYC).", "r²SCAN+SOC single point with band energies (14 atoms, 3×3×3 k-mesh, with a search for the band edges over many further k-points): 10 s on 16 vCPUs (AMD EPYC).", "Together these used 83 vCPU-minutes."]}}